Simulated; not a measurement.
{"formula": "Zr2MnZn6", "space_group": "P-3m1", "property": "altermagnetism and spin splitting", "method": {"name": "r²SCAN", "program": "dft", "known_error": "Its classing of a given order agreed with a second analysis for all 137 antiferromagnets in our tests, so it is as sure as the calculated order and structure."}, "notes": ["The remaining notes are on the crystal's structure and ground state.", "r²SCAN can give a metal moments that are too large, or that the real one lacks, and can choose the wrong order."], "caution": "The crystal's structure or ground state is in some doubt; see the notes after the results.", "values": {"is_altermagnet": false, "largest_spin_moment_within_a_sphere_μB": 3.55}, "structure": {"cell": {"a": 5.478, "c": 5.551}, "sites": [["Zr", "2d", "1/3", "2/3", 0.1364], ["Mn", "1a", 0, 0, 0], ["Zn", "6i", 0.1789, 0.8211, 0.6686]], "relaxed_in": "r²SCAN", "starting_structure": "a calculated one from the Alexandria database"}, "ground_state": {"method": "r²SCAN", "program": "dft", "energy_above_hull_meV_per_atom": 50, "magnetic_order": "antiferromagnetic"}, "notes_on_the_results": {"notes": ["In the calculated order, spins are opposed in 2/3 of the Mn–Mn pairs at 5.48 Å and in all at 5.55 Å. The real crystal's pattern can be another.", "It isn't an altermagnet, since a translation takes one spin's atoms to the other's, which makes the two spins' bands the same at every k-point. None of the orders that were searched is one.", "The remaining notes are on the crystal's structure and ground state.", "A non-collinear magnetic order, of which none was calculated, is likely to be lower.", "In its magnetic order, a distortion strains the crystal by up to 0.5% and shifts atoms by up to 0.01 Å, which is averaged out in the structure that is given."]}}